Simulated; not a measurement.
{"formula": "Ba5PdN", "space_group": "C2/c", "property": "electric field gradients and quadrupole couplings", "method": {"name": "r²SCAN", "program": "dft", "known_error": "In our tests on 74 crystals, none a known magnet or with a U, 83 quadrupole couplings lay typically 10% from the measured ones, but small ones can be far off, and in four salts with nearly degenerate d orbitals Fe's Mössbauer splittings were mostly 1.6 to 3 times too large."}, "notes": ["The gradients are for atoms at rest. Vzz is the tensor's principal value of largest size. A coupling is the size of eQVzz/h, for the isotope's tabulated quadrupole moment Q (Stone, IAEA, INDC(NDS)-0833, 2021). A site's number counts its element's sites in the structure's order.", "The gradients are those of the magnetic state, whose order, uneven filling of the orbitals or slight distortion can give a site a gradient or an asymmetry that the structure's symmetry forbids. Where it makes a site's atoms differ, the largest is given. An NQR line leaves out the hyperfine field of that order, which would split it.", "The remaining notes are on the crystal's structure and ground state.", "r²SCAN can give a metal moments that are too large, or that the real one lacks, and can choose the wrong order."], "caution": "Some of these results are doubtful; see the notes after them.", "values": {"sites": {"Ba1": {"Vzz_1e21_V_per_m2": -6.09, "asymmetry": 0.27, "isotope": "137Ba", "quadrupole_coupling_size_MHz": 34.7, "highest_NQR_line_MHz": 17.6}, "Ba2": {"Vzz_1e21_V_per_m2": -17.1, "asymmetry": 0.14, "isotope": "137Ba", "quadrupole_coupling_size_MHz": 97.8, "highest_NQR_line_MHz": 49.1}, "Ba3": {"Vzz_1e21_V_per_m2": -20.3, "asymmetry": 0.27, "isotope": "137Ba", "quadrupole_coupling_size_MHz": 116, "highest_NQR_line_MHz": 58.6}, "Pd": {"Vzz_1e21_V_per_m2": null}, "N": {"Vzz_1e21_V_per_m2": 0.6, "asymmetry": 0.64, "Vzz_axis": "at 83° to its shortest bond (to Ba)", "isotope": "14N", "quadrupole_coupling_size_MHz": 0.294, "highest_NQR_line_MHz": 0.267}}}, "structure": {"cell": {"a": 12.003, "b": 11.695, "c": 11.92, "beta": 119.98}, "sites": [["Ba", "4e", 0, 0.6664, 0.25], ["Ba", "8f", 0.0949, 0.2725, 0.1559], ["Ba", "8f", 0.1742, 0.0243, 0.4243], ["Pd", "4c", 0.25, 0.25, 0], ["N", "4e", 0, 0.1393, 0.25]], "relaxed_in": "r²SCAN", "starting_structure": "a calculated one from the Alexandria database"}, "ground_state": {"method": "r²SCAN", "program": "dft", "energy_above_hull_meV_per_atom": 62, "magnetic_order": "ferromagnetic", "kind_of_order_is_decided_in_this_method": false}, "notes_on_the_results": {"notes": ["In 10²¹ V/m², Vzz comes out as −5.34 (asymmetry 0.58) at Pd. That isn't given as a value, since it's what is left of large parts that cancel, on which our codes have disagreed.", "By Löwdin's projections, N's p orbital along the axis of Vzz holds 1.37 electrons, and the two across it 1.38 each on average. These counts move charge from anions to cations, so they compare only between sites with like neighbours, and to about 0.03 electron. In our tests an imbalance of under 0.2 electron followed the gradient poorly.", "At Ba1, Ba2 and Ba3, a coarser mesh of k-points may change the gradient by up to a quarter, or by 0.04 × 10²¹ V/m² where it is small.", "The remaining notes are on the crystal's structure and ground state.", "The magnetic order is undecided, since no order with opposed spins was tried."]}, "run_times": {"this_property": ["r²SCAN single point with electric field gradients, with its SCF unconverged, 2 runs (14 atoms, 256 k-points, spin-polarised): 11 to 16 min each on 16 vCPUs (AMD EPYC).", "r²SCAN single point with electric field gradients (14 atoms, 256 k-points, spin-polarised): 19 min on 32 vCPUs (Intel Xeon).", "r²SCAN single point with electric field gradients (14 atoms, 147 k-points, spin-polarised): 18 min on 16 vCPUs (Intel Xeon).", "r²SCAN single point (14 atoms, 147 k-points, spin-polarised): 11 min on 16 vCPUs (AMD EPYC).", "Together these used 25 vCPU-hours."]}}